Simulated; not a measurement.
{"formula": "Sc2NiZn", "space_group": "P4/mmm", "property": "optical response and colour of a metal", "method": {"name": "r²SCAN", "program": "dft", "known_error": "In our tests on 21 metals, its reflectance near 633 nm missed the measured one by 4 percentage points in the median, but by 19 to 28 in copper, TiN and AuAl₂, and in an earlier test by 38 in VN."}, "notes": ["The spectrum is that of independent particles, without local fields or spin–orbit coupling. The free electrons' damping isn't calculated, but taken as 0.1 eV. The transitions between bands are smeared by 0.1 eV, and their lifetimes, which would smooth peaks and dips, are left out.", "A reflectance is a flat surface's at normal incidence, and the colour is that of its mirror reflection in daylight. They and ε are means over polarisations. The film is free-standing and has that mean ε, and the sunlight is AM1.5G. The sphere is far smaller than the wavelength, and a value for a range is a mean over photon energy. The dip is the lowest clear local minimum from 390 to 750 nm, and its place is only rough.", "The lowest plasmon is taken as the first energy at which ε₁ rises through zero with an ε₂ under 2, or under 5 if that zero is sharp. The strongest peak of energy loss can lie far higher. Over 8 eV ε₁ often grazes zero, so the plasmon can be many eV wide, and another zero could have counted. Its energy hasn't been tested against measurement."], "caution": "The crystal's structure or ground state is in some doubt; see the notes after the results.", "values": {"unscreened_plasma_energy_of_free_electrons_eV": 4.97, "least_unscreened_plasma_energy_over_polarisations_eV": 4.4, "polarisation_of_plasmon_and_onset": "across c", "lowest_plasmon_eV": 13.48, "interband_onset_eV": null, "reflectance_percent": {"450 nm": 40, "550 nm": 36, "633 nm": 35, "650 nm": 37}, "permittivity_at_633_nm": {"ε1": 0.92, "ε2": 7.7}, "dip_in_reflectance": {"wavelength_nm": 600, "reflectance_percent": 34}, "interband_ε2": {"0.5 eV": 60, "0.75 eV": 32, "1 eV": 18, "1.25 eV": 12, "1.5 eV": 7.7, "2 eV": 7.5, "3 eV": 11, "5 eV": 9.4}, "colour_CIELAB": {"L*": 67, "a*": -1, "b*": -5, "C*": 5}, "sunlight_absorbed_by_an_opaque_piece_percent": 43, "daylight_through_a_10_nm_film_percent": 43, "width_of_hyperbolic_range_eV": 0.0, "absorption_of_a_small_sphere_in_water_um2_per_um3": {"400 to 700 nm": 19, "700 to 1350 nm": 10}, "mean_interband_ε2_from_800_to_2500_nm": 23}, "structure": {"cell": {"a": 3.214, "c": 6.588}, "sites": [["Sc", "2g", 0, 0, 0.2324], ["Ni", "1c", 0.5, 0.5, 0], ["Zn", "1d", 0.5, 0.5, 0.5]], "relaxed_in": "r²SCAN", "starting_structure": "a calculated one from the Alexandria database"}, "ground_state": {"method": "r²SCAN", "program": "dft", "energy_above_hull_meV_per_atom": 0, "magnetic_order": "none"}, "notes_on_the_results": {"notes": ["The free electrons' plasma energy is 4.97 eV (5.2 across c and 4.4 along c). The plasmon is given for light polarised across c, where the crystal conducts best. That polarisation's ε₁ first rises through zero at 1.87 eV, but with an ε₂ of 6.5 that is too damped to count as a plasmon. The lowest zero that is sharp, or has little loss, is the plasmon at 13.48 eV.", "Up to 8 eV, the mean ε₂ of the transitions between bands has a local peak of 12 at 4.0 eV. For light polarised across c, the ε₂ of the transitions between bands is already over 1 at 0.3 eV, the lowest energy that is looked at, so no onset is given. A clear window, in which it stays under 1 just above the plasmon, is looked for only where the plasmon lies under 5 eV.", "At 633 nm, by axis, ε is 1.6 + 6.8i across c and −0.49 + 9.4i along c. Depending on the polarisation, it reflects 32% across c and 42% along c, a contrast of 11 points by the unrounded values.", "Between 0.5 and 5 eV, a small sphere of it in water absorbs with its most prominent peak at 1.76 eV, where its cross-section for each volume is 24 μm² per μm³ and ε is −2.0 + 6.7i for the polarisation that absorbs most. By 5 eV that cross-section has risen further, to 56. The sphere's plasmon needs ε₁ near −3.5 and a small ε₂.", "From 4.30 eV to 4.48 eV, ε₁ is negative for one polarisation and positive for another, and that is the widest of several such stretches. But to count as hyperbolic it has to be larger in size than ε₂ in both, and no such range is 0.05 eV wide. Within that stretch it comes nearest at 4.40 eV, where ε is −1.2 + 11i across c and 0.49 + 11i along c.", "The remaining notes are on the crystal's structure and ground state.", "Learned potentials relaxed some other structures of this formula and put them higher, and DFT didn't calculate them, so one may still be lower."]}, "run_times": {"this_property": ["r²SCAN single point with independent-particle optics (4 atoms, 968 k-points, 36 empty bands, k·p interpolation between the k-points): 3.8 min on 4 vCPUs (AMD EPYC)."]}}